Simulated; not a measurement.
{"formula": "K2InPuO6", "space_group": "Fm-3m", "property": "orbital make-up of the electronic states", "method": {"name": "r²SCAN+U (U = 1 eV on Pu), with Löwdin's projections of the states", "program": "dft", "known_error": "We haven't tested it with a U on an f shell, and without a U another choice of orbitals often changes a share by 10 to 60% of itself, and typically moves a centre by 0.1 eV, or by 0.3 for an early metal's d and 0.7 for a metal's p."}, "notes": ["The DFT code projects the states on free atoms' orbitals, made orthogonal by Löwdin's method, and our own script averages over energy, so counts and shares are approximate.", "A shell's centre is the mean energy of the middle 80% of its filled states, over all its element's atoms, and its marks are the means around their 10% and 90% points. Its count includes its share of the bonds, so a formally empty shell has one too.", "What a shell has below the lowest energy that is counted, as in the 2s bands of N, O and F, is left out, so its count can be short.", "Energies are from the valence-band top, and states are counted down to −12 eV, or −17 for K 3p and In 5s. A shell may have gaps between its marks, so its centre is a mean and needn't be a level. Weight in a distant band can pull a mark far out, and the centre too.", "The U lowers the filled states of the shell that it acts on and raises the empty ones, so these figures depend on its size.", "In reality the 5f states of Pu are much changed by spin–orbit coupling and by correlation, which are left out, so their figures are only a rough guide.", "The shares of the highest filled and the lowest empty state are means over any states that are degenerate with them. Those within 0.3 eV can differ, since a flatter band nearby can outweigh that state.", "The rest of the states lies in shells that aren't named, such as most elements' outer s, or in no orbital, as between the atoms. Most metals' empty p shells aren't projected on, so their neighbours' counts and shares take in part of that weight.", "The d shell of Pu is wide enough to take in part of the neighbours' states, so its weight in the filled states can be too high.", "These states are calculated without spin–orbit coupling, which would split In 5p.", "The remaining notes are on the crystal's structure and ground state.", "With spin–orbit coupling a gap in r²SCAN+U is usually too narrow, so it needn't be nearer the real one than the gap without.", "r²SCAN+U can choose the wrong magnetic order, or give one to a crystal that really has none."], "caution": "The crystal's structure or ground state is in some doubt; see the notes after the results.", "values": {"filled_shells": {"K 3p": {"electrons_per_atom": 6.0, "centre_eV": -11.32, "lower_mark_eV": -11.4, "upper_mark_eV": -11.3}, "In 5s": {"electrons_per_atom": 0.6, "centre_eV": -5.37, "lower_mark_eV": -12.1, "upper_mark_eV": -2.7}, "In 5p": {"electrons_per_atom": 0.7, "centre_eV": -3.27, "lower_mark_eV": -4.8, "upper_mark_eV": -1.3}, "Pu 6d": {"electrons_per_atom": 1.7, "centre_eV": -2.96, "lower_mark_eV": -5.0, "upper_mark_eV": -2.4}, "Pu 5f": {"electrons_per_atom": 4.7, "centre_eV": -1.92, "lower_mark_eV": -3.1, "upper_mark_eV": -1.0}, "O 2p": {"electrons_per_atom": 4.7, "centre_eV": -1.85, "lower_mark_eV": -3.8, "upper_mark_eV": -0.3}}, "shares_within_0.3_eV_of_the_valence_band_top_percent": {"O 2p": 90, "Pu 5f": 5, "the rest": 5}, "shares_within_0.3_eV_of_the_conduction_band_bottom_percent": {"Pu 5f": 73, "O 2p": 22, "In 5p": 1, "In 5s": 1, "the rest": 4}, "shares_of_the_highest_filled_state_percent": {"O 2p": 81, "Pu 5f": 10, "the rest": 9}, "shares_of_the_lowest_empty_state_percent": {"Pu 5f": 64, "O 2p": 16, "In 5s": 8, "the rest": 12}}, "structure": {"cell": {"a": 8.316}, "sites": [["K", "8c", 0.25, 0.25, 0.25], ["In", "4a", 0, 0, 0], ["Pu", "4b", 0.5, 0.5, 0.5], ["O", "24e", 0.2594, 0, 0]], "relaxed_in": "r²SCAN+U (U = 1 eV on Pu)", "starting_structure": "a calculated one from the Alexandria database"}, "ground_state": {"method": "r²SCAN+U", "program": "dft", "energy_above_hull_meV_per_atom": 34, "magnetic_order": "antiferromagnetic"}, "notes_on_the_results": {"notes": ["The highest energy at which K 3p holds most of the states is −11.25 eV, and the next band begins 5.40 eV above that.", "The remaining notes are on the crystal's structure and ground state.", "The ground state's moments on plutonium are the spins alone, without the orbital moments that spin–orbit coupling brings. The real moments on plutonium, and their order, may be quite different, or they may vanish.", "The electrons with a U may settle in several states, and this is the lowest that a search found in this cell."]}, "run_times": {"this_property": ["r²SCAN+U single point with density of states (20 atoms, 75 k-points, 700-point k-mesh for the density of states, spin-polarised): 25 s on 16 vCPUs (AMD EPYC)."]}}